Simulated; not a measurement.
{"formula": "RbIn2NpI6", "space_group": "R3", "property": "magnetic ground state among collinear orders", "method": {"name": "r²SCAN+rVV10", "program": "dft", "known_error": "On compounds of Ce, Yb and the actinides in our tests, it told rightly whether a magnet has a net moment or is an antiferromagnet in 29 of 41, and gave moments to 30 of 43 that have no magnetic order."}, "notes": ["The moments are spins alone, and a site's is that within a sphere whose radius is about 0.4 of its atom's shortest bond.", "The values with spin–orbit coupling rest on a further run, with no atom moved and the spins started along c. All the others leave it out. A small change in an actinide's spin doesn't show that the coupling matters little.", "A partly filled 5f shell has several states in r²SCAN, and a calculation can end in one that is up to 0.1 eV per atom above the lowest, with another gap and another ranking of the magnetic orders.", "The moments on neptunium are the spins alone, without the orbital moment, which opposes the spin and is usually as large or larger. The real moments on neptunium, and their order, may be quite different, or they may vanish.", "r²SCAN puts the filled 5f levels of neptunium too high and the empty ones too low, so the real gap may be much wider than r²SCAN's, as it was by 1.5 to 2 eV in our tests of three dioxides."], "caution": "Some of these results are doubtful; see the notes after them.", "structure": {"cell": {"a": 8.648, "c": 21.748}, "sites": [["Rb", "3a", 0, 0, 0], ["In", "3a", 0, 0, 0.203], ["In", "3a", 0, 0, 0.724], ["Np", "3a", 0, 0, 0.5216], ["I", "9b", 0.0577, 0.3493, 0.1093], ["I", "9b", 0.0721, 0.7015, 0.2806]], "relaxed_in": "r²SCAN+rVV10", "starting_structure": "a calculated one from the Alexandria database"}, "values": {"magnetic_order": "ferromagnetic", "kind_of_order_is_decided_in_this_method": false, "net_moment_μB_per_formula_unit": 4.0, "magnetisation_T": 0.099, "site_moments_μB": {"Np": 3.85}, "with_spin_orbit": {"sizes_of_spin_moments_μB": {"Np": 3.72}, "net_spin_moment_μB_per_formula_unit": 3.89}, "without_it_on_the_same_k_points": {"sizes_of_spin_moments_μB": {"Np": 3.85}, "net_spin_moment_μB_per_formula_unit": 4.0}, "list_of_orders": [{"order": "parallel spins", "energy_meV_per_magnetic_atom": 0}, {"order": "spins opposed in 1/3 of the Np–Np pairs at 8.65 Å and 1/6 at 8.80 Å", "energy_meV_per_magnetic_atom": 0.3}, {"order": "spins opposed in none of the Np–Np pairs at 8.65 Å and all at 8.80 Å", "energy_meV_per_magnetic_atom": 0.3}, {"order": "spins opposed in 2/3 of the Np–Np pairs at 8.65 Å and 1/3 at 8.80 Å", "energy_meV_per_magnetic_atom": 0.4}]}, "ground_state": {"method": "r²SCAN+rVV10", "program": "dft", "energy_above_hull_meV_per_atom": 70}, "notes_on_the_results": {"notes": ["By their coarse meshes of k-points, the list's energies can be several meV off.", "The crystal's relaxation moved far from the starting structure.", "The magnetic order is undecided, since the lowest states are too close to rank with confidence. One of them has opposed spins and no net moment, and the values are for another.", "This is the lowest state found from five collinear starts. The list's distances and energies, per Np, are from rougher runs with fewer k-points, on the structure relaxed from parallel spins. With the full k-points, and relaxed only where that promised a gain, the best other state lies within 0.1 meV per Np of it. The gap depends on the order: in r²SCAN+rVV10 and on the same k-points, another state, with opposed spins and no net moment, has a gap that is 0.06 eV wider. The list leaves out further states, from +30 up."]}}